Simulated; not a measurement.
{"formula": "Mo2Co3Rh3", "space_group": "Pm", "property": "electric field gradients and quadrupole couplings", "method": {"name": "r²SCAN", "program": "dft", "known_error": "In our tests on 74 crystals, none a known magnet or with a U, 83 quadrupole couplings lay typically 10% from the measured ones, but small ones can be far off, and in four salts with nearly degenerate d orbitals Fe's Mössbauer splittings were mostly 1.6 to 3 times too large."}, "notes": ["The gradients are for atoms at rest. Vzz is the tensor's principal value of largest size. A coupling is the size of eQVzz/h, for the isotope's tabulated quadrupole moment Q (Stone, IAEA, INDC(NDS)-0833, 2021). A site's number counts its element's sites in the structure's order.", "The gradients are those of the magnetic state, whose order, uneven filling of the orbitals or slight distortion can give a site a gradient or an asymmetry that the structure's symmetry forbids. Where it makes a site's atoms differ, the largest is given. An NQR line leaves out the hyperfine field of that order, which would split it.", "The remaining notes are on the crystal's structure and ground state.", "r²SCAN puts the magnetic metals Cr, Fe and Co too low in energy beside many of their compounds, so one that has been made can seem unstable, most of all where that element is among its competing phases.", "r²SCAN can give a metal moments that are too large, or that the real one lacks, and can choose the wrong order."], "caution": "Some of these results are doubtful; see the notes after them.", "values": {"sites": {"Mo1": {"Vzz_1e21_V_per_m2": -4.22, "asymmetry": 0.4, "isotope": "95Mo", "quadrupole_coupling_size_MHz": 2.24, "highest_NQR_line_MHz": 0.654}, "Mo2": {"Vzz_1e21_V_per_m2": -2.58, "asymmetry": 0.1, "isotope": "95Mo", "quadrupole_coupling_size_MHz": 1.37, "highest_NQR_line_MHz": 0.41}, "Co1": {"Vzz_1e21_V_per_m2": -2.21, "asymmetry": 0.96, "Vzz_axis": "along b", "isotope": "59Co", "quadrupole_coupling_size_MHz": 22.5, "highest_NQR_line_MHz": 4.34}, "Co2": {"Vzz_1e21_V_per_m2": -2.08, "asymmetry": 0.72, "Vzz_axis": "along b", "isotope": "59Co", "quadrupole_coupling_size_MHz": 21.1, "highest_NQR_line_MHz": 4.28}, "Co3": {"Vzz_1e21_V_per_m2": -1.95, "asymmetry": 0.55, "Vzz_axis": "along b", "isotope": "59Co", "quadrupole_coupling_size_MHz": 19.8, "highest_NQR_line_MHz": 4.1}, "Rh1": {"Vzz_1e21_V_per_m2": 3.12, "asymmetry": 0.62}, "Rh2": {"Vzz_1e21_V_per_m2": 3.94, "asymmetry": 0.33}, "Rh3": {"Vzz_1e21_V_per_m2": 1.53, "asymmetry": 0.46}}}, "structure": {"cell": {"a": 5.298, "b": 4.258, "c": 5.287, "beta": 119.51}, "sites": [["Mo", "1a", 0, 0, 0], ["Mo", "1b", 0.3376, 0.5, 0.6798], ["Co", "1a", 0.0113, 0, 0.5232], ["Co", "1a", 0.5043, 0, 0.0119], ["Co", "1b", 0.8482, 0.5, 0.6716], ["Rh", "1a", 0.5148, 0, 0.5162], ["Rh", "1b", 0.3389, 0.5, 0.1648], ["Rh", "1b", 0.8374, 0.5, 0.1777]], "relaxed_in": "r²SCAN", "starting_structure": "a calculated one from the Open Quantum Materials Database"}, "ground_state": {"method": "r²SCAN", "program": "dft", "energy_above_hull_meV_per_atom": 67, "magnetic_order": "antiferromagnetic"}, "notes_on_the_results": {"notes": ["By Löwdin's projections, Co1's d orbitals hold 7.74 electrons, and dxy + dx²−y² − (dxz + dyz)/2 − dz² is −0.03, with z along the axis of Vzz; Co2's d orbitals hold 7.71 electrons, and dxy + dx²−y² − (dxz + dyz)/2 − dz² is 0.00, with z along the axis of Vzz; Co3's d orbitals hold 7.73 electrons, and dxy + dx²−y² − (dxz + dyz)/2 − dz² is −0.04, with z along the axis of Vzz. These counts move charge from anions to cations, so they compare only between sites with like neighbours, and to about 0.03 electron. A positive imbalance makes Vzz more positive, but uneven p orbitals, which aren't counted, often outweigh it.", "At Mo1, Mo2, Rh1, Rh2 and Rh3, a coarser mesh of k-points may change the gradient by up to a quarter, or by 0.04 × 10²¹ V/m² where it is small.", "Where the asymmetry is near 1, Vzz's sign and axis say little."]}, "run_times": {"this_property": ["r²SCAN single point with electric field gradients, 2 runs (16 atoms, spin-polarised): 1.9 min (420 k-points) and 4.1 min (880 k-points) on 16 vCPUs (AMD EPYC).", "r²SCAN single point (16 atoms, 420 k-points, spin-polarised): 2.1 min on 16 vCPUs (AMD EPYC).", "Together these used 2.2 vCPU-hours."]}}